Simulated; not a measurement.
{"formula": "C20H20AsF6O4S8", "space_group": "P-1", "property": "plasma frequency and Fermi velocity", "method": {"name": "r²SCAN+rVV10", "program": "The DFT code and BoltzTraP2 26.3.1", "known_error": "In our tests on 28 metals, its plasma frequencies missed the measured ones by 13% in the median and were mostly too high, most of all in the magnets Fe and FeSn, at 1.7 and 2.6 times the measured."}, "notes": ["BoltzTraP2 interpolated the bands from 496 irreducible k-points. The sums over the Fermi surface are at 300 K, without spin–orbit coupling. The plasma frequency is Drude's, unscreened. All electrons are taken to have one mean free path λ, which isn't calculated. Correlations that make electrons heavier are left out."], "caution": "Some of these results are doubtful; see the notes after them.", "values": {"plasma_frequency_eV": 0.78, "rms_fermi_velocity_1e5_m_per_s": 2.08, "resistivity_times_mean_free_path_1e-16_ohm_m2": 170, "lowest_plasma_frequency_eV": 0.01, "highest_plasma_frequency_eV": 1.26, "resistivity_times_mean_free_path_along_best_axis_1e-16_ohm_m2": 65.7, "resistivity_times_mean_free_path_along_worst_axis_1e-16_ohm_m2": null}, "structure": {"cell": {"a": 6.872, "b": 7.514, "c": 14.005, "alpha": 98.44, "beta": 92, "gamma": 114.6}, "sites": [["C", "2i", 0.0975, 0.135, 0.6985], ["C", "2i", 0.1764, 0.3114, 0.6494], ["C", "2i", 0.2399, 0.6538, 0.0871], ["C", "2i", 0.2519, 0.5038, 0.5057], ["C", "2i", 0.2604, 0.5598, 0.2344], ["C", "2i", 0.2676, 0.5052, 0.6911], ["C", "2i", 0.2689, 0.5571, 0.416], ["C", "2i", 0.3151, 0.591, 0.7967], ["C", "2i", 0.3478, 0.7539, 0.2777], ["C", "2i", 0.4344, 0.843, 0.1294], ["H", "2i", 0.0745, 0.9567, 0.3228], ["H", "2i", 0.0923, 0.6748, 0.0921], ["H", "2i", 0.1196, 0.1784, 0.7772], ["H", "2i", 0.181, 0.041, 0.6784], ["H", "2i", 0.2223, 0.6761, 0.8177], ["H", "2i", 0.2534, 0.6029, 0.0119], ["H", "2i", 0.2762, 0.4736, 0.84], ["H", "2i", 0.4189, 0.1794, 0.8734], ["H", "2i", 0.4465, 0.9629, 0.0917], ["H", "2i", 0.4858, 0.6918, 0.815], ["As", "1a", 0, 0, 0], ["O", "2i", 0.2245, 0.4954, 0.1381], ["O", "2i", 0.4158, 0.9086, 0.2299], ["S", "2i", 0.1432, 0.2585, 0.5223], ["S", "2i", 0.1848, 0.382, 0.3091], ["S", "2i", 0.3397, 0.6777, 0.6123], ["S", "2i", 0.3786, 0.8061, 0.4035], ["F", "2i", 0.1536, 0.0734, 0.112], ["F", "2i", 0.1615, 0.8884, 0.9534], ["F", "2i", 0.1693, 0.2211, 0.9637]], "relaxed_in": "r²SCAN+rVV10", "starting_structure": "a measured one from the Crystallography Open Database"}, "ground_state": {"method": "r²SCAN+rVV10", "program": "dft", "energy_above_hull_meV_per_atom": 249, "magnetic_order": "none"}, "notes_on_the_results": {"notes": ["The plasma frequency is 1.26 eV along a, 0.50 at 10° from the normal to the ac plane and 0.01 normal to the ab plane, with a root mean square of 0.78. On their own k-mesh, these sums have 0.059 states per eV and atom at the Fermi level.", "The resistivity times λ is 65.7 × 10⁻¹⁶ Ω m² along a, 419 at 10° from the normal to the ac plane and over 100000 normal to the ab plane, with a harmonic mean of 170. A product of over 999 isn't given as a value, since it is only rough, and the k-mesh's noise can make it far too low.", "A plasma frequency under 0.2 eV may be mostly the k-mesh's noise.", "The remaining notes are on the crystal's structure and ground state.", "The ground state's Fermi level lies about 2.0 eV above a gap of about 0.7 eV, with 7 electrons between them for every 59 atoms, and about 0.2 eV below a gap of about 1.1 eV, with 1 hole between them for every 59 atoms."]}, "run_times": {"this_property": ["r²SCAN+rVV10 single point with band energies, 5 runs (59 atoms, 80 k-points): from 43 s (bands at 64 k-points) to 79 s (bands at 496 k-points) on 16 vCPUs, summing to 5.0 min.", "BoltzTraP2, band interpolation and Boltzmann transport, 3 runs (59 atoms, 2 bands): from 2 s (64 irreducible k-points) to 2 s (496 irreducible k-points) on 4 vCPUs (AMD EPYC), summing to 6 s.", "Together these used 81 vCPU-minutes."]}}